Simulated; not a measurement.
{"formula": "LiAl", "space_group": "Fd-3m", "property": "relaxed structure and ground state", "method": {"name": "RPBE", "program": "dft", "in_general": "The crystal is relaxed with density functional theory in a plane-wave PAW code, using RPBE, a GGA functional, with spin. DFT starts from a learned potential's guess (PET-MAD or PET-OMat) where that lies near the starting structure, and from the starting structure too where the guess goes far. A few collinear magnetic orders are tried wherever a moment survives, and the relaxation keeps the starting symmetry unless such an order lowers it. All this is at 0 K, for perfectly ordered crystals, without zero-point energy, spin–orbit coupling, a Hubbard U or long-range dispersion forces."}, "structure": {"origin_choice": 2, "cell": {"a": 6.414}, "sites": [["Li", "8a", 0.125, 0.125, 0.125], ["Al", "8b", 0.375, 0.375, 0.375]], "relaxed_in": "RPBE", "starting_structure": "a calculated one from the Materials Project", "before_relaxation": {"space_group": "Fd-3m", "origin_choice": 2, "cell": {"a": 6.327}, "sites": [["Li", "8a", 0.125, 0.125, 0.125], ["Al", "8b", 0.375, 0.375, 0.375]]}}, "values": {"volume_Å3_per_atom": 16.5, "density_g_per_cm3": 1.71, "formation_energy_eV_per_atom": -0.175, "band_gap_eV": 0.0, "magnetic_order": "none"}, "notes_on_the_results": {"notes": ["Relaxed LiAl: space group Fd-3m, 4 atoms in the primitive cell, 16.50 Å³ per atom, 1.71 g/cm³", "Neighbours: Li has 4 Li at 2.78 Å and 10 Al (4 at 2.78 and 6 at 3.21 Å). Al has 10 Li (4 at 2.78 and 6 at 3.21 Å) and 4 Al at 2.78 Å.", "Formation energy: −0.175 eV per atom, from bcc Li (space group Im-3m) and fcc Al (space group Fm-3m).", "Magnetism: no moments survive from a start with parallel spins.", "Band gap (RPBE): none, as the valence and conduction bands overlap, by at least 0.49 eV. The density of states at the Fermi level, averaged over about 0.1 eV, is 0.21 per eV per atom."]}, "run_times": {"this_calculation": ["RPBE single point, 3 runs (4 atoms): from 7 s (8×8×8 k-mesh, spin-polarised, light settings) to 8 s (5×5×5 k-mesh, spin-polarised) on 4 vCPUs (Intel Xeon), summing to 22 s.", "RPBE relaxation, 2 runs (4 atoms): 7 s (9×9×9 k-mesh, 5 steps) and 20 s (15×15×15 k-mesh, 4 steps) on 4 vCPUs (Intel Xeon).", "RPBE single point with band energies, 3 runs (4 atoms, 9×9×9 k-mesh): from 8 s (bands at 132 k-points) to 10 s (bands at 378 k-points) on 4 vCPUs (Intel Xeon), summing to 26 s.", "Together these used 5.0 vCPU-minutes."]}}